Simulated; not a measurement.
{"formula": "SrMnN3", "space_group": "Cmcm", "property": "plasma frequency and Fermi velocity", "method": {"name": "r²SCAN", "program": "The DFT code and BoltzTraP2 26.3.1", "known_error": "In our tests on 28 metals, its plasma frequencies missed the measured ones by 13% in the median and were mostly too high, most of all in the magnets Fe and FeSn, at 1.7 and 2.6 times the measured."}, "notes": ["BoltzTraP2 interpolated the bands from 662 irreducible k-points. The sums over the Fermi surface are at 300 K, without spin–orbit coupling. The plasma frequency is Drude's, unscreened. All electrons are taken to have one mean free path λ, which isn't calculated. Correlations that make electrons heavier are left out.", "These are the figures of the magnetic order that is given, and can change much with that order.", "The remaining notes are on the crystal's structure and ground state.", "r²SCAN can give a metal moments that are too large, or that the real one lacks, and can choose the wrong order."], "caution": "The crystal's structure or ground state is in some doubt; see the notes after the results.", "values": {"plasma_frequency_eV": 2.16, "rms_fermi_velocity_1e5_m_per_s": 3.04, "resistivity_times_mean_free_path_1e-16_ohm_m2": 33.7, "lowest_plasma_frequency_eV": 0.76, "highest_plasma_frequency_eV": 2.99, "resistivity_times_mean_free_path_along_best_axis_1e-16_ohm_m2": 18.2, "resistivity_times_mean_free_path_along_worst_axis_1e-16_ohm_m2": 239}, "structure": {"cell": {"a": 4.094, "b": 11.976, "c": 5.558}, "sites": [["Sr", "4c", 0, 0.3741, 0.25], ["Mn", "4c", 0, 0.0901, 0.25], ["N", "4a", 0, 0, 0], ["N", "8g", 0.1536, 0.6857, 0.25]], "relaxed_in": "r²SCAN", "starting_structure": "a calculated one from the Alexandria database"}, "ground_state": {"method": "r²SCAN", "program": "dft", "energy_above_hull_meV_per_atom": 65, "magnetic_order": "antiferromagnetic"}, "notes_on_the_results": {"notes": ["The plasma frequency is 2.99 eV along a, 2.13 along c and 0.76 along b, with a root mean square of 2.16. On their own k-mesh, these sums have 0.26 states per eV and atom at the Fermi level.", "The resistivity times λ is 18.2 × 10⁻¹⁶ Ω m² along a, 33.3 along c and 239 along b, with a harmonic mean of 33.7.", "The remaining notes are on the crystal's structure and ground state.", "Without a U, r²SCAN may turn an insulating nitride with moments into a metal: in our tests HSE06 opened a gap of over 0.3 eV in 12 of 40 such metals."]}, "run_times": {"this_property": ["r²SCAN single point with band energies, 5 runs (10 atoms, 648 k-points, spin-polarised): from 27 s (bands at 102 k-points) to 47 s (bands at 662 k-points) on 16 vCPUs (AMD EPYC), summing to 2.9 min.", "BoltzTraP2, band interpolation and Boltzmann transport, 3 runs (10 atoms, 6 bands): from 3 s (102 irreducible k-points) to 5 s (662 irreducible k-points) on 4 vCPUs (Intel Xeon), summing to 11 s.", "Together these used 48 vCPU-minutes."]}}